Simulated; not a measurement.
{"formula": "Ba2PI", "space_group": "R-3m", "property": "band gap under pressure", "method": {"name": "r²SCAN+rVV10, from cells of slightly less and more volume with the shape and atoms relaxed, at 0 K", "program": "dft", "known_error": "In our tests of r²SCAN on nine mostly stiff crystals without moments, the gap's dE/d ln V was on average 1.0 eV from the measured one and its dE/dP 7 meV per GPa, though a soft crystal's error per GPa can be many times that."}, "notes": ["The slopes leave out spin–orbit coupling, which can change them.", "The remaining notes are on the crystal's structure and ground state.", "The gap in r²SCAN+rVV10 is typically 20 to 30% too narrow, by our tests."], "values": {"gap_slope_with_pressure_meV_per_GPa": -86.5, "gap_slope_with_log_volume_eV": 2.55, "least_direct_gap_slope_with_log_volume_eV": 2.55, "hydrostatic_bulk_modulus_GPa": 29.5}, "structure": {"cell": {"a": 4.728, "c": 24.734}, "sites": [["Ba", "6c", 0, 0, 0.2664], ["P", "3a", 0, 0, 0], ["I", "3b", 0, 0, 0.5]], "relaxed_in": "r²SCAN+rVV10", "starting_structure": "a calculated one, made by putting other elements into a structure from the Materials Project or the Crystallography Open Database and relaxing it with the learned potential PET-OMat"}, "ground_state": {"method": "r²SCAN+rVV10", "program": "dft", "energy_above_hull_meV_per_atom": 0, "band_gap_eV": 1.45, "band_gap_with_spin_orbit_eV": 1.42, "magnetic_order": "none"}, "notes_on_the_results": {"notes": ["With 2% less and more volume (steps of 0.02 in ln V), and the shape and atoms relaxed, the pressure changes by +0.62 and −0.56 GPa, which is a bulk modulus of 29.5 GPa. Each 1% of volume changes a by 0.30% and c by 0.39%.", "The r²SCAN+rVV10 gap changes by −51 meV when squeezed and by +51 meV when stretched, so dE/d ln V is 2.55 eV and dE/dP is −86.5 meV per GPa.", "The gap stays direct, so the least direct gap has nearly the same slope."]}, "run_times": {"this_property": ["r²SCAN+rVV10 relaxation in a fixed cell, 5 runs (4 atoms, 256 k-points): from 10 s (1 step) to 25 s (3 steps) on 4 vCPUs (Intel Xeon), summing to 81 s.", "r²SCAN+rVV10 single point with band energies, 3 runs (4 atoms, 64 k-points, bands at 26 k-points): 7 to 9 s each on 4 vCPUs (Intel Xeon), summing to 24 s.", "Together these used 7.0 vCPU-minutes."]}}